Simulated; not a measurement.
{"material": "amorphous As₄₇Se₅₃", "family": "infrared chalcogenide glasses", "design": {"base": "Se", "second": "As", "second_percent": 47, "third": null, "third_percent": 0, "fourth": null, "fourth_percent": 0}, "nominal_atomic_percent": {"As": 47.0, "Se": 53.0}, "method": "One cell of this glass, which learned potentials quenched from the melt and DFT then relaxed. One cell's values scatter about the glass's. The melts were cooled under a load, which was chosen to bring six trial glasses near their measured densities. So fast a quench leaves more disorder than a real glass has, and the composition may really crystallise or unmix. VASP then calculated the cells in r²SCAN+rVV10 at one k-point, without spin. A learned potential proposes how the ions follow a strain or a field, and directions in which it slides are pinned. That can leave one cell's modulus a fifth too high. The moduli are Voigt's averages, an upper bound. Neighbours are counted within 0.4 Å of the sum of their covalent radii but not across four-membered rings, and their means are over the atoms. The mean bond length averages each kind of bond's median. The formation energy is from the elements' crystals and molecules, with no correction. The electrons' responses are plain r²SCAN's. The spectrum is of independent electrons on a finer mesh, with the empty bands raised by HSE06's shift. Tauc's line is fitted where α is 100,000 to 400,000 per cm. The index is at 1550 nm, from that spectrum alone. The index leaves out the defects' absorption, below the Tauc gap or under 0.25 eV in r²SCAN. A nearly gapless cell's index can be a fifth from the others'.", "check_against_measurements": {"summary": "Against measurements on chalcogenide films and glasses, this method's mean error, and its root-mean-square error in a change, were: density 3% low and 4% (32 cases, and 1 with no value); Young's modulus 14% low and 20% (32 cases); index 7% high and 11% (18 cases); dielectric constant κ 4% high and 24% (8 cases, and 2 with no value); Tauc gap 22% low and 29% (27 cases). Over amorphous materials of all sorts, they were 1% high and 2% for 50 bond lengths, and 1% high and 13% for 53 coordination numbers. Between like materials the Tauc gap did no better than predicting no change. There were too few cases to judge dielectric constant κ. No formation energy or thermal conductivity was compared.", "properties": {"density": {"bar": "met", "least_change_taken_as_resolved": "10%"}, "Young's modulus": {"bar": "missed, with an error in a change of 20%, against a bar of 13% and 44% for predicting no change", "least_change_taken_as_resolved": "22%"}, "refractive index": {"bar": "missed, with an error in a change of 11%, against a bar of 3.5% and 22% for predicting no change", "least_change_taken_as_resolved": "13%"}, "mean bond length": {"bar": "missed, with an error in a change of 2.7% among films, against a bar of 2% and 22% for predicting no change", "least_change_taken_as_resolved": "4%"}, "mean coordination number": {"bar": "missed, with an error in a change of 13% (15% among films), against a bar of 10% and 69% for predicting no change", "least_change_taken_as_resolved": "17%"}}, "failed": {"Tauc gap, between like materials": "an error in a change of 29%, against a bar of 9% and 24% for predicting no change"}}, "atoms_in_the_cell": {"As": 48, "Se": 54}, "density_g_per_cm3": 4.287, "youngs_modulus_gpa": 12.728, "mean_coordination": 2.471, "mean_bond_length_angstrom": 2.435, "formation_energy_ev_per_atom": -0.02, "static_dielectric_constant": 9.569, "refractive_index": 2.803, "tauc_gap_ev": 1.559, "bulk_modulus_gpa": 10.697, "shear_modulus_gpa": 4.889, "electronic_dielectric_constant": 7.476, "hse06_gap_between_levels_at_gamma_ev": 1.791, "failures": [], "structure_from_the_learned_potential": {"cubic_cell_side_angstrom": 14.314, "positions_angstrom": {"As": [[6.512, 3.017, 11.903], [12.867, 10.83, 6.453], [6.541, 2.101, 1.967], [10.523, 4.551, 2.169], [7.929, 5.27, 6.64], [13.369, 1.885, 9.05], [5.485, 10.282, 2.251], [4.056, 3.205, 7.786], [2.838, 0.062, 5.929], [11.965, 13.137, 1.275], [4.834, 4.709, 0.396], [14.283, 1.45, 1.064], [6.611, 1.094, 8.297], [3.916, 9.497, 10.961], [10.615, 4.612, 8.51], [3.838, 7.884, 7.711], [13.279, 6.418, 0.273], [10.764, 9.341, 0.284], [1.635, 5.508, 7.066], [6.347, 0.744, 13.974], [2.679, 8.677, 3.909], [7.015, 8.699, 6.912], [5.903, 13.202, 7.268], [8.929, 11.015, 3.11], [0.248, 8.616, 8.489], [14.198, 4.384, 1.437], [1.919, 5.297, 2.547], [1.619, 2.245, 13.631], [0.664, 7.984, 11.72], [5.906, 12.817, 0.513], [1.991, 1.932, 7.339], [7.015, 3.378, 5.222], [13.426, 7.129, 5.598], [12.515, 7.388, 7.886], [0.14, 14.309, 11.77], [9.706, 2.405, 13.577], [1.03, 11.182, 12.986], [10.792, 9.401, 6.171], [0.377, 9.186, 6.073], [8.289, 9.588, 11.873], [3.719, 11.904, 3.053], [7.831, 14.132, 4.641], [0.436, 13.481, 3.545], [5.969, 11.818, 12.622], [10.132, 1.255, 8.363], [9.073, 5.585, 11.374], [8.573, 12.605, 9.891], [12.088, 9.281, 12.471]], "Se": [[0.168, 14.078, 9.378], [3.643, 6.221, 5.929], [4.829, 9.633, 6.391], [2.691, 5.784, 0.318], [8.627, 0.211, 13.469], [4.692, 1.749, 9.585], [4.59, 8.1, 2.525], [14.022, 5.847, 12.372], [12.365, 13.796, 3.571], [3.569, 13.081, 7.833], [5.981, 7.383, 8.687], [9.993, 13.16, 8.04], [8.991, 1.925, 5.099], [7.226, 7.011, 5.156], [3.544, 13.038, 0.937], [13.339, 10.683, 8.815], [13.96, 2.369, 12.196], [7.696, 0.47, 10.341], [0.624, 13.44, 5.974], [6.796, 10.768, 4.225], [4.229, 2.629, 1.493], [4.72, 9.899, 13.216], [7.064, 4.458, 3.146], [0.885, 7.419, 2.894], [7.798, 3.894, 13.83], [5.749, 0.599, 3.716], [12.684, 4.426, 3.27], [4.454, 4.148, 12.4], [2.971, 7.315, 11.359], [7.325, 4.479, 10.156], [11.118, 5.399, 14.274], [11.385, 1.529, 10.431], [10.305, 5.126, 6.188], [1.287, 1.407, 3.099], [10.218, 2.204, 1.592], [1.986, 10.914, 10.749], [1.787, 10.548, 2.666], [10.432, 9.738, 10.794], [9.74, 6.73, 9.367], [10.035, 11.474, 5.151], [8.929, 13.394, 2.578], [6.629, 11.591, 8.895], [11.639, 8.135, 4.324], [2.456, 0.346, 12.411], [12.066, 10.753, 1.733], [12.132, 1.474, 7.01], [0.982, 8.961, 13.891], [8.025, 7.324, 12.727], [13.021, 11.474, 12.293], [8.821, 10.687, 13.928], [14.279, 13.398, 0.563], [1.196, 3.546, 5.715], [12.958, 5.19, 8.718], [2.674, 4.68, 9.088]]}}, "structure_relaxed_by_dft": {"cubic_cell_side_angstrom": 14.494, "positions_angstrom": {"As": [[6.361, 3.127, 12.084], [13.039, 10.863, 6.487], [6.496, 2.056, 2.205], [10.887, 4.511, 1.238], [7.91, 5.352, 6.74], [13.416, 1.871, 9.338], [5.568, 10.575, 2.455], [3.996, 3.455, 7.971], [2.725, 0.287, 6.085], [12.359, 13.078, 1.182], [4.881, 4.634, 0.499], [14.469, 1.369, 1.089], [6.584, 1.381, 8.431], [4.169, 10.045, 11.248], [10.636, 4.643, 8.609], [3.79, 8.064, 7.803], [13.791, 6.24, 14.351], [11.294, 9.185, 0.264], [1.501, 5.695, 7.207], [6.138, 14.488, 13.246], [2.69, 8.841, 3.929], [6.975, 8.815, 6.946], [5.839, 13.626, 7.38], [8.922, 11.354, 3.202], [0.107, 8.597, 8.567], [0.105, 4.41, 1.402], [1.922, 5.413, 2.785], [1.379, 2.31, 13.685], [1.224, 8.023, 11.757], [6.054, 13.418, 0.964], [1.929, 2.145, 7.554], [7.039, 3.379, 5.426], [13.45, 7.13, 5.661], [12.502, 7.432, 7.947], [0.432, 14.183, 11.826], [9.473, 2.141, 13.545], [1.048, 11.322, 12.907], [10.918, 9.511, 6.13], [0.313, 9.152, 6.141], [8.614, 9.388, 12.277], [3.715, 12.09, 3.286], [7.938, 14.377, 4.909], [0.493, 13.734, 3.672], [6.379, 11.987, 13.409], [10.198, 1.346, 8.4], [9.165, 5.417, 11.556], [8.578, 12.964, 9.892], [12.413, 9.27, 12.439]], "Se": [[0.026, 14.191, 9.474], [3.543, 6.342, 6.071], [4.815, 9.789, 6.443], [2.918, 6.02, 0.674], [8.569, 14.365, 13.49], [4.654, 1.967, 9.753], [4.661, 8.4, 2.514], [0.509, 5.765, 12.336], [12.595, 13.883, 3.48], [3.522, 13.512, 7.996], [5.927, 7.549, 8.759], [9.895, 13.455, 7.947], [9.06, 2.015, 5.337], [7.07, 7.024, 5.255], [3.666, 13.452, 1.275], [13.469, 10.723, 8.866], [13.774, 1.711, 12.558], [7.797, 0.697, 10.388], [0.49, 13.884, 6.1], [6.874, 11.097, 4.459], [4.193, 2.627, 1.646], [4.248, 10.927, 13.506], [7.174, 4.205, 3.193], [0.862, 7.561, 2.923], [7.683, 3.689, 14.111], [5.784, 0.7, 4.109], [12.7, 4.625, 2.851], [4.232, 4.046, 12.755], [3.636, 7.714, 11.677], [7.048, 4.871, 10.571], [12.113, 4.652, 13.632], [11.364, 1.42, 10.535], [10.291, 5.297, 6.309], [1.238, 1.5, 3.16], [10.489, 2.108, 1.231], [1.989, 10.919, 10.654], [1.853, 10.715, 2.669], [10.576, 9.828, 10.989], [9.821, 6.698, 9.633], [10.364, 11.613, 5.057], [9.072, 13.769, 2.848], [6.556, 12.027, 9.019], [11.774, 8.179, 4.306], [2.601, 0.663, 12.406], [12.516, 10.678, 1.679], [12.284, 1.595, 7.192], [1.064, 9.101, 13.914], [8.876, 7.163, 13.213], [13.195, 11.523, 12.315], [9.265, 10.427, 14.33], [0.169, 13.472, 0.588], [1.072, 3.695, 5.897], [12.972, 5.22, 8.721], [2.548, 4.916, 9.247]]}}, "run_times": ["melt and quench on a learned NEP in LAMMPS, and an anneal on PET-MAD-S 1.6, 6 runs (98 to 102 atoms): 699 to 1,343 s each on 4 vCPUs (AMD EPYC, Intel Xeon).", "r²SCAN+rVV10 relaxation in VASP, 6 runs (98 to 102 atoms): 625 to 914 s each on 16 vCPUs (AMD EPYC, Intel Xeon).", "r²SCAN response to a field in VASP, 4 runs (98 to 102 atoms): 1,065 to 1,779 s each on 16 vCPUs (AMD EPYC, Intel Xeon).", "r²SCAN+rVV10 force constants in VASP, 4 runs (98 to 102 atoms): 441 to 704 s each on 16 vCPUs (AMD EPYC).", "r²SCAN+rVV10 elastic constants in VASP, 6 runs (98 to 102 atoms): 592 to 1,325 s each on 16 vCPUs (AMD EPYC, Intel Xeon).", "HSE06 levels in VASP, 4 runs (98 to 102 atoms): 174 to 189 s each on 16 vCPUs (AMD EPYC, Intel Xeon).", "r²SCAN optical spectrum in VASP, 4 runs (98 to 102 atoms): 357 to 457 s each on 16 vCPUs (Intel Xeon)."]}